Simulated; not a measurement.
{"formula": "MgNiGeO4", "space_group": "Imma", "property": "magnetic ground state among collinear orders", "method": {"name": "r²SCAN+U (U = 2.4 eV on Ni)", "program": "dft", "known_error": "On oxides and halides with a U in our tests, it told rightly whether a magnet has a net moment or is an antiferromagnet in 158 of 184, missed measured ordered moments by 0.3 μB on average, and gave an order to 10 of 11 that really have none. Its competing phases and elements may have used any of our builds. Put on one zero, their energies agreed within 0.13 meV per atom in nine of ten, but about one magnetic run in fifty ended in another state."}, "notes": ["The moments are spins alone, and a site's is that within a sphere whose radius is about 0.4 of its atom's shortest bond.", "A label such as O1 counts that element's sites, in the structure's order.", "In our tests on oxides of divalent Mn or Ni, the gap in r²SCAN with a U was mostly too narrow, by up to 1.8 eV."], "caution": "Some of these results are doubtful; see the notes after them.", "values": {"magnetic_order": "antiferromagnetic", "kind_of_order_is_decided_in_this_method": true, "net_moment_μB_per_formula_unit": 0.0, "site_moments_μB": {"Ni": [1.68, -1.68], "O1": [0.08, -0.08], "O2": [0.04, -0.04]}, "list_of_orders": [{"order": "the ground state's order (spins opposed in none of the Ni–Ni pairs at 2.94 Å, all at 5.12 Å and none at 5.85 Å)", "energy_meV_per_magnetic_atom": -5.8}, {"order": "spins opposed in none of the Ni–Ni pairs at 2.94 Å, half at 5.12 Å and all at 5.85 Å", "energy_meV_per_magnetic_atom": -3.5}, {"order": "spins opposed in half of the Ni–Ni pairs at 2.94 Å, half at 5.12 Å and all at 5.85 Å", "energy_meV_per_magnetic_atom": -1.2}, {"order": "spins opposed in half of the Ni–Ni pairs at 2.94 Å, half at 5.12 Å and none at 5.85 Å", "energy_meV_per_magnetic_atom": -0.6}, {"order": "parallel spins", "energy_meV_per_magnetic_atom": 0}, {"order": "spins opposed in all of the Ni–Ni pairs at 2.94 Å, none at 5.12 Å and none at 5.85 Å", "energy_meV_per_magnetic_atom": 0.4}]}, "structure": {"cell": {"a": 5.875, "b": 5.848, "c": 8.395}, "sites": [["Mg", "4e", 0, 0.25, 0.6369], ["Ni", "4c", 0.25, 0.25, 0.25], ["Ge", "4a", 0, 0, 0], ["O", "8h", 0, 0.0118, 0.2198], ["O", "8i", 0.2218, 0.25, 0.0016]], "relaxed_in": "r²SCAN+U (U = 2.4 eV on Ni)", "starting_structure": "a guess, made by putting other elements into a known structure and scaling its cell"}, "ground_state": {"method": "r²SCAN+U", "program": "dft", "energy_above_hull_meV_per_atom": 43}, "notes_on_the_results": {"notes": ["By their coarse meshes of k-points, the list's energies can be several meV off.", "The crystal lies 43 meV per atom above another structure of this formula, one from Alexandria in space group Imma too but with its atoms arranged differently.", "Spins are parallel out to 2.94 Å, and opposed in all of the Ni–Ni pairs at 5.12 Å and in none at 5.85 Å. The spins form alternating (001) layers, 4.2 Å apart.", "This is the lowest state found from nine collinear starts. The list's distances and energies, per Ni, are from rougher runs with fewer k-points, on the structure relaxed from parallel spins. With the full k-points, and relaxed only where that promised a gain, this state lies 5.8 meV per Ni below parallel spins. Relaxing this order promised next to no gain, so its structure is the one to which the parallel start relaxed. The list leaves out further states, from +2.9 up."]}}